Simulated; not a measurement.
{"formula": "AlPaVO6", "space_group": "P312", "property": "orbital make-up of the electronic states", "method": {"name": "r²SCAN, with Löwdin's projections of the states", "program": "our DFT code", "known_error": "In our tests on 61 crystals, our DFT code and VASP agreed within 0.05 eV on a centre and 1 point on a share nine times in ten, but another choice of orbitals often changes a share by 10 to 60% of itself, and typically moves a centre by 0.1 eV, or by 0.3 for an early metal's d and 0.7 for a metal's p."}, "notes": ["Our DFT code projects the states on free atoms' orbitals, made orthogonal by Löwdin's method, and our own script averages over energy, so counts and shares are approximate.", "A shell's centre is the mean energy of the middle 80% of its filled states, over all its element's atoms, and its marks are the means around their 10% and 90% points. Its count includes its share of the bonds, so a formally empty shell has one too.", "What a shell has below the lowest energy that is counted, as in the 2s bands of N, O and F, is left out, so its count can be short.", "Energies are from the valence-band top, and states are counted down to −12 eV. A shell may have gaps between its marks, so its centre is a mean and needn't be a level. Weight in a distant band can pull a mark far out, and the centre too.", "In reality the 5f states of Pa are much changed by spin–orbit coupling and by correlation, which are left out, so their figures are only a rough guide.", "The shares of the highest filled and the lowest empty state are means over any states that are degenerate with them. Those within 0.3 eV can differ, since a flatter band nearby can outweigh that state.", "The rest of the states lies in shells that aren't named, such as most elements' outer s, or in no orbital, as between the atoms. Most metals' empty p shells aren't projected on, so their neighbours' counts and shares take in part of that weight.", "The d shell of Pa is wide enough to take in part of the neighbours' states, so its weight in the filled states can be too high.", "The remaining notes are on the crystal's structure and ground state.", "Few compounds of Pa have been made, so a missing competing phase is likelier than usual.", "r²SCAN can choose the wrong magnetic order, or give one to a crystal that really has none."], "caution": "The crystal's structure or ground state is in some doubt; see the notes after the results.", "structure": {"cell": {"a": 4.945, "c": 4.759}, "sites": [["Al", "1a", 0, 0, 0], ["Pa", "1d", "1/3", "2/3", 0.5], ["V", "1e", "2/3", "1/3", 0], ["O", "6l", 0.3289, 0.0207, 0.2215]], "relaxed_in": "r²SCAN", "starting_structure": "a calculated one from the Alexandria database"}, "values": {"filled_shells": {"Al 3p": {"electrons_per_atom": 0.6, "centre_eV": -5.64, "lower_mark_eV": -6.6, "upper_mark_eV": -3.5}, "Pa 6d": {"electrons_per_atom": 1.5, "centre_eV": -5.2, "lower_mark_eV": -6.8, "upper_mark_eV": -2.9}, "Pa 5f": {"electrons_per_atom": 1.4, "centre_eV": -3.7, "lower_mark_eV": -5.6, "upper_mark_eV": -2.3}, "V 3d": {"electrons_per_atom": 2.9, "centre_eV": -3.91, "lower_mark_eV": -6.5, "upper_mark_eV": -0.2}, "O 2p": {"electrons_per_atom": 4.8, "centre_eV": -4.15, "lower_mark_eV": -6.4, "upper_mark_eV": -2.4}}, "shares_within_0.3_eV_of_the_valence_band_top_percent": {"V 3d": 73, "O 2p": 18, "Pa 5f": 5, "Pa 6d": 2, "the rest": 2}, "shares_within_0.3_eV_of_the_conduction_band_bottom_percent": {"V 3d": 72, "O 2p": 13, "Pa 5f": 11, "Pa 6d": 2, "the rest": 2}, "shares_of_the_highest_filled_state_percent": {"V 3d": 70, "O 2p": 23, "Pa 5f": 3, "Pa 6d": 1, "the rest": 3}, "shares_of_the_lowest_empty_state_percent": {"V 3d": 66, "Pa 5f": 19, "O 2p": 11, "Pa 6d": 1, "Al 3p": 1, "the rest": 2}, "other_spins_edge_below_the_valence_band_top_eV": 1.82, "other_spins_edge_above_the_conduction_band_bottom_eV": 0.55, "top_and_bottom_have_opposite_spins": false}, "ground_state": {"method": "r²SCAN", "program": "our DFT code", "energy_above_hull_meV_per_atom": 26, "magnetic_order": "ferromagnetic", "kind_of_order_is_decided_in_this_method": false}, "notes_on_the_results": {"notes": ["The remaining notes are on the crystal's structure and ground state.", "A distortion to a lower symmetry strains the crystal by up to 0.7% and shifts atoms by up to 0.08 Å, which is averaged out in the structure that is given.", "Without a U, the gap in r²SCAN of a compound with moments on an open d shell can be several times too narrow."]}, "run_times": {"this_property": ["Our DFT code, r²SCAN single point with density of states (36 atoms, 96 k-points, 588-point k-mesh for the density of states, spin-polarised): 13 min on 16 vCPUs (Intel Xeon)."]}}